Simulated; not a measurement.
{"formula": "BaWO4", "space_group": "I4_1/a", "property": "point defect", "of": {"defect": "Ba vacancy"}, "method": {"name": "r²SCAN supercell at one k-point, searched from several starting structures in PBEsol, corrected for its size, and set against HSE06's band edges", "program": "VASP 6.6.1, with our DFT code for the band edges and the permittivity, and pydefect 0.10.1 for the correction", "known_error": "This sort of defect wasn't checked systematically, but donors' levels deeper than 0.1 eV were 0.4 eV from measured ones on average, and anion vacancies' 0.6 eV; formation energies were 0.5 eV off for Schottky and Frenkel pairs, nearly all in halides, and a like calculation of neutral oxygen vacancies was 0.8 eV off."}, "notes": ["Charges from +2 to −2 were calculated, in a supercell of 60 atoms whose images lie 10.9 Å apart. There, at one mean-value k-point, away from Γ, VASP relaxed 33 defect structures with PBEsol, and then, with r²SCAN, the best at each charge that the defect held. A relaxation stops, often at its first step in the second functional, once it is predicted to gain under 4 meV more in the first or 8 meV in the second, and that gain is counted. One that runs out of steps may have up to 50 meV left. The size correction (after Kumagai and Oba) uses a static permittivity of 7.6 to 9.2 by axis.", "The band edges are HSE06's, by our DFT code, 6.3 eV apart. Aligned by the mean electrostatic potential, HSE06's valence-band top lies 0.71 eV below r²SCAN's, and its conduction-band bottom 0.42 eV above r²SCAN's, whose gap is 5.19 eV with the supercell's settings. These values leave out spin–orbit coupling, which narrows the ground state's gap by 0.05 eV. Unless it is said below, a deep level stays put while those edges move, so its depth changes by that edge's shift.", "Only the nearest neighbours are listed, so longer bonds may be left out.", "The remaining notes are on the crystal's structure and ground state.", "In a wide-gap oxide of Ti, V, Nb, Ta, Mo or W, the gap in r²SCAN is typically 0 to 15% below the measured edge of absorption, by our tests."], "caution": "Some of these results are doubtful; see the notes after them.", "structure": {"origin_choice": 2, "cell": {"a": 5.644, "c": 12.683}, "sites": [["Ba", "4a", 0, 0.25, 0.125], ["W", "4b", 0, 0.25, 0.625], ["O", "16f", 0.125, 0.0197, 0.7036]], "relaxed_in": "r²SCAN", "starting_structure": "a calculated one from the Materials Project"}, "values": {"stable_charges": null, "transition_levels": null, "formation_energy_with_fermi_level_at_valence_band_top_eV": null, "formation_energy_with_fermi_level_in_mid_gap_eV": null}, "ground_state": {"method": "r²SCAN", "program": "our DFT code", "energy_above_hull_meV_per_atom": 0, "magnetic_order": "none"}, "notes_on_the_results": {"notes": ["The defect's levels aren't settled, since at a charge of +2 the whole cell rearranged. Started from the same rearrangement, the perfect supercell gains nothing that matters in PBEsol, so the rearrangement is the defect's own, and reaches too far for this cell.", "The study goes on without counting those runs of the defect, so none of the numbers below is settled. As the Fermi level rises through the gap, the defect's charge goes from +1 to −1, then −2. (+1/−1) isn't settled: it comes out 1.20 eV above the valence-band top and 5.12 eV below the conduction-band bottom, but would move towards the trapped hole's level by as much as that one is too deep, divided by its change of charge. The crossing (+1/−2) doesn't depend on that, and lies 1.39 eV above the valence-band top. (−1/−2) lies 1.76 eV above the valence-band top and 4.56 eV below the conduction-band bottom: its hole traps itself on a pair of O that were 2.86 Å apart. That comes from the closed shell's own orbital, counted from the band edge, which avoids the self-interaction that spreads such a carrier. This level moves with that edge, so HSE06's shift is no part of its depth.", "At a charge of −2, its 8 nearest O (at first 2.75 to 2.79 Å away) move about 0.2 Å outwards. At a charge of +1, with one unpaired electron and 91% of the atoms' spin on two O, one O atom nearby moves 2.3 Å, and then has 1 O at 1.36 Å, while one other O atom moves 2.2 Å towards the site. At a charge of −1 the defect has the trapped hole. It is shared by two O, which close from 2.86 to 2.49 Å and hold 62% and 28% of its orbital.", "Formation energy, not settled: 1.26 eV with the Fermi level in mid-gap (3.42 eV at the valence-band top and −5.06 eV at the conduction-band bottom), under the conditions of growth that favour the defect most, with a chemical potential, counted from the element at 0 K, of −6.90 eV for Ba, in equilibrium with O₂ gas at 1000 K and 1 bar and solid WO₃ from the Materials Project. Under the conditions that favour it least, it costs 4.18 eV more. Where the energy is below zero, the defect would form until it had moved the Fermi level.", "At a charge of −1 the defect can capture an electron from the conduction-band bottom, which frees 4.56 eV. Its luminescence isn't settled, since its levels aren't, so these numbers are only for information. The atoms then move, by 8.8 amu^½ Å in mass-weighted distance, and give 1.68 eV to phonons, so the emission peaks at 2.87 eV. Of that relaxation, 0.37 eV is the correction for the cell's size, mostly for the ions' polarisation beyond it. The motion and its forces are only those within the cell. By the forces that set off that motion, the phonons' mean energy is 48 meV, and so the Huang–Rhys factor is 35. That makes the band 0.67 eV wide at half its height in the cold, and 0.78 eV at 300 K. The two states' parabolas cross 1.2 eV up, which is the classical barrier to capture without light. Any error in HSE06's gap passes into these energies.", "At a charge of +2 and 0 at least one starting structure didn't settle, or rearranged the whole cell, and is left out. At a charge of 0 or above, the vacancy's holes can bond the anions around it in many ways. So further starting structures brought those anions together, or moved one towards the empty site. The most promising new structures, if any, were also relaxed in r²SCAN, and count where it finds them clearly lower. A still lower one isn't ruled out.", "These further numbers aren't settled. A state at a charge of +2 isn't counted, since this method can't put a further, loosely held hole on the same footing as the trapped first one. A state at a charge of +2 isn't counted, since the whole cell rearranged. If they are counted, then by r²SCAN's own states, at +2, +1, 0, −1 and −2, without the trapped one, (+2/+1) lies 0.82 eV above the valence-band top, and the uncounted state at a charge of +2 misses being stable by 0.10 eV.", "The remaining notes are on the crystal's structure and ground state.", "The crystal's relaxation began in space group C2/c with 12 atoms in the primitive cell, and ended within 0.03 Å of the higher symmetry of space group I4_1/a."]}, "run_times": {"this_property": ["Our DFT code, r²SCAN single point, 2 runs (12 atoms): 8 s (45 k-points) and 17 s (180 k-points) on 4 vCPUs (AMD EPYC).", "Our DFT code, HSE06 single point with band energies (12 atoms, 32 k-points, bands at 6 k-points): 72 s on 16 vCPUs (AMD EPYC).", "Our DFT code, r²SCAN single point with band energies (12 atoms, 112 k-points, bands at 4 k-points): 10 s on 4 vCPUs (AMD EPYC).", "Our DFT code, r²SCAN DFPT Γ-point phonons, permittivity and Born charges with their ground state (12 atoms, 45 k-points, further k-points of its own for the field's response): 12 s on 16 vCPUs (AMD EPYC).", "pydefect, finite-size charge corrections, 30 runs: 2 to 3 s each on 4 vCPUs (AMD EPYC), summing to 64 s.", "Its runs, timed or not, include those on the perfect crystal, and any on an element, but not those behind its hull of competing phases."]}}